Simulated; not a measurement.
{"formula": "Cu3NbSe2S2", "space_group": "Cmm2", "property": "self-trapping of a carrier as a small polaron", "of": {"carrier": "electron"}, "method": {"name": "r²SCAN supercell at one k-point, searched from several distortions in PBEsol, with the carrier's self-interaction avoided by taking its energy from an orbital of the distorted, neutral cell and its forces from a run with a twentieth of it", "program": "VASP 6.6.1, with our DFT code for the permittivities", "known_error": "In 34 cases in oxides and halides, of which only three were free holes, it agreed with measurement on whether a carrier traps itself."}, "notes": ["A starting distortion around a single atom was calculated for Nb and Cu, and for no other element.", "Only a few of the crystal's bonds and sites were distorted, so a trap elsewhere isn't ruled out.", "The remaining notes are on the crystal's structure and ground state.", "r²SCAN puts Cu's and Ag's filled d levels too high, so such a compound's gap is typically 0.6 to 1.1 eV too narrow, and can close."], "structure": {"cell": {"a": 7.763, "b": 8.004, "c": 5.568}, "sites": [["Cu", "2a", 0, 0, 0], ["Cu", "4c", 0.25, 0.25, 0.4815], ["Nb", "2a", 0, 0, 0.4952], ["Se", "4d", 0.2585, 0, 0.7445], ["S", "4e", 0, 0.2344, 0.2519]], "relaxed_in": "r²SCAN", "starting_structure": "a calculated one from the Materials Project"}, "values": {"trapping_energy_eV": 0.0}, "ground_state": {"method": "r²SCAN", "program": "our DFT code", "energy_above_hull_meV_per_atom": 0, "magnetic_order": "none"}, "notes_on_the_results": {"notes": ["The supercell has 48 atoms, and its images lie 9.8 Å apart. In that cell, at one mean-value k-point, away from Γ, VASP relaxed three starting distortions with PBEsol, in which none bound the electron, and then the likeliest of them with r²SCAN. In r²SCAN, at that k-point, the undistorted cell's lowest empty orbital is 57% on Nb, 24% on Cu, 11% on Se and 8% on S, counting only what lies within spheres about the atoms, which would miss much of it if it is s-like.", "No self-trapped electron was found. From the likeliest starting structure it spread too far to count as localised in both functionals, even when the forces that it exerts on the atoms were artificially increased. So the trapping energy is given as 0. A large polaron, wider than the cell, isn't ruled out."]}, "run_times": {"this_property": ["Our DFT code, r²SCAN single point (8 atoms, 48 k-points): 9 s on 4 vCPUs (AMD EPYC).", "Our DFT code, r²SCAN DFPT Γ-point phonons, permittivity and Born charges with their ground state (8 atoms, 96 k-points, further k-points of its own for the field's response): 42 s on 16 vCPUs (AMD EPYC).", "pydefect, finite-size charge corrections: 2 s on 4 vCPUs (AMD EPYC)."]}}